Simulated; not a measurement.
{"material": "amorphous Ge₄₄Te₄₅Se₁₁", "nominal_atomic_percent": {"Ge": 44.0, "Se": 11.0, "Te": 45.0}, "how_its_cells_were_made": "A learned potential (a NEP) cooled 6 melts of about 100 atoms (starting temperature 1200 K) at 0.7 to 2.1 K/ps, under 0.3 GPa, and another, PET-MAD, annealed them. VASP, in r²SCAN+rVV10 without spin, then relaxed each glass's atoms and volume at 0 K. The melts were cooled under a load, which was chosen to bring six trial glasses near their measured densities. So fast a quench leaves more disorder than a real glass has, and the composition may really crystallise or unmix.", "cell": "Number 3 of 6. One cell's values scatter about the glass's.", "atoms_in_the_cell": {"Ge": 44, "Se": 11, "Te": 45}, "structure": {"method": "A learned potential's quench, last relaxed in r²SCAN+rVV10 by our DFT code.", "cubic_cell_side_angstrom": 14.479, "positions_angstrom": {"Ge": [[0.82, 11.32, 0.18], [9.06, 11.27, 10.84], [1.68, 0.89, 5.89], [6.67, 4.94, 10.01], [10.12, 1.26, 6.35], [13.42, 4.59, 12.01], [9.84, 8.6, 3.92], [0.02, 8.91, 11.11], [0.35, 5.65, 8.74], [13.54, 0.22, 13.79], [6.49, 2.25, 6.71], [4.62, 5.78, 7.35], [6.52, 10.38, 6.71], [4.35, 10.15, 2.89], [2.38, 3.61, 2.18], [14.01, 13.84, 10.02], [11.55, 2.68, 14.4], [6.04, 3.24, 13.8], [12.88, 3.26, 4.1], [1.08, 12.18, 8.68], [11.43, 13.17, 2.19], [7.23, 14.3, 13.46], [0.92, 7.8, 5.85], [10.42, 6.21, 3.36], [8.2, 5.67, 6.67], [13.24, 7.94, 0.7], [4.55, 7.21, 5.24], [9.01, 8.3, 8.85], [12.26, 10.81, 2.99], [11.46, 12.19, 8.25], [3.79, 2.88, 4.19], [8.26, 13.47, 9.75], [2.78, 8.33, 1.44], [7.48, 9.28, 4.56], [4.76, 14.05, 2.16], [13.13, 13.81, 6.92], [8.39, 2.9, 3.3], [6.89, 7.91, 11.65], [4.63, 7.12, 0.05], [6.62, 10.97, 13.73], [4.63, 13.56, 10.17], [13.51, 1.92, 9.56], [1.97, 8.13, 12.51], [4.31, 2.36, 8.0]], "Se": [[7.4, 4.58, 12.4], [13.96, 2.55, 14.23], [2.91, 9.95, 13.71], [6.42, 7.29, 3.7], [4.67, 3.49, 10.05], [10.2, 6.95, 7.34], [10.22, 14.43, 8.57], [7.36, 1.62, 0.59], [3.98, 0.56, 4.72], [9.27, 10.66, 8.35], [13.72, 13.44, 1.35]], "Te": [[13.06, 6.85, 10.36], [9.99, 4.3, 5.14], [2.44, 6.49, 3.87], [2.63, 3.76, 6.48], [5.24, 4.83, 1.23], [13.73, 5.67, 6.34], [0.97, 13.81, 12.25], [12.02, 12.35, 10.92], [11.29, 13.63, 5.0], [2.89, 1.22, 0.84], [3.23, 11.25, 9.73], [7.76, 1.06, 11.26], [11.58, 3.46, 10.36], [8.87, 12.35, 14.03], [6.05, 4.09, 4.79], [6.77, 11.24, 2.89], [6.34, 10.6, 11.13], [4.02, 9.8, 5.62], [9.63, 7.85, 11.29], [14.16, 9.94, 8.69], [0.81, 12.57, 6.01], [6.38, 8.14, 8.37], [10.41, 9.51, 1.54], [7.79, 0.65, 5.03], [7.04, 8.4, 14.43], [4.91, 13.03, 13.85], [13.02, 5.86, 3.02], [11.23, 5.26, 13.94], [11.04, 1.95, 2.37], [0.93, 6.48, 14.25], [3.99, 1.93, 12.82], [11.11, 0.49, 12.85], [2.42, 7.26, 8.24], [11.78, 9.6, 5.3], [8.3, 3.34, 8.32], [6.33, 13.52, 8.02], [2.74, 0.49, 8.79], [9.06, 5.47, 1.21], [0.17, 9.69, 2.38], [13.41, 2.02, 6.97], [0.59, 1.79, 3.39], [13.15, 9.9, 13.13], [2.76, 12.26, 2.53], [1.01, 3.55, 10.39], [4.02, 6.59, 11.96]]}}, "density": {"method": "The volume that VASP's r²SCAN+rVV10 gave after the learned potential's quench.", "known_error": "It was about 4% under the measured density in 32 chalcogenide glasses and films.", "g_per_cm3": 5.37}, "thermal_conductivity": {"method": "Calculated by the harmonic theory of Allen and Feldman, in r²SCAN+rVV10 without spin, by our plane-wave PAW DFT code. That relaxed the cell's atoms again at its volume, to 0.003 eV/Å, and found its force constants by perturbation theory, at 300 eV and Γ. They were interpolated to 4×4×4 wavevectors. The long-ranged forces of the Born charges are left out in this cell, where the filled and empty levels at that k-point, which may be a defect's, lie within 0.5 eV, and the levels there are smeared by 0.05 eV. A mode's diffusivity sums its couplings to the others by the heat flux, and we gave that sum's delta function a Gaussian's standard deviation of 0.33 meV, which is four spacings of the lower half of the modes. The modes have Bose–Einstein statistics, and the structure is frozen at every temperature. Anharmonicity, the long free paths of sound waves, any electrons' heat and a film's interfaces are left out.", "known_error": "It usually reads low, and it failed its check on changes. For about 35 chalcogenide glasses and films at room temperature, it gave a median of about 0.75 of the measured value, and 0.6 to 1.15 for eight in ten. Most bulk selenides read about 0.7, as did Ge₂Sb₂Te₅, the best-measured film, while one laboratory's films and two Te-rich glasses mostly read high. It followed the changes among bulk Ge–Ga–Se glasses, but among like tellurides it did worse than assuming none. Other temperatures are unchecked, and many such glasses soften or crystallise below 600 K.", "at_300_k_w_per_m_k": 0.161, "along_x_y_and_z_at_300_k_w_per_m_k": [0.155, 0.165, 0.164], "by_temperature_w_per_m_k": {"100 K": 0.149, "150 K": 0.156, "200 K": 0.159, "250 K": 0.161, "300 K": 0.161, "400 K": 0.162, "500 K": 0.162, "600 K": 0.163}}, "notes_on_the_results": {"remarks": ["2 of the 6 melts showed Bragg peaks at first, and ended amorphous only when cooled again, faster."]}, "run_times": ["r²SCAN+rVV10 relaxation, perturbation theory and Allen–Feldman sums in our DFT code (100 atoms): 999 s on 16 vCPUs (AMD EPYC)."]}